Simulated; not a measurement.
{"formula": "Ba2ZnUO6", "space_group": "Fm-3m", "property": "barrier to an ion's migration", "of": {"ion": "Zn", "charge": 2, "mechanism": "vacancy", "path": "the easiest"}, "method": {"name": "a search for hops in the learned potential PET-OMat, which gave no path to be calculated in r²SCAN", "program": "UPET 0.3.1 and ASE 3.30", "known_error": "For doubly charged ions in crystals without moments we have compared only four barriers with measurements, which plain r²SCAN missed by 0.1 to 0.3 eV, three of them too low."}, "notes": ["Every barrier, place, length and energy here, but the perfect crystal's, comes from structures that the learned potential relaxed and DFT didn't.", "Within one search, any second potential only recalculates the energies, with no atom moved, and its figures aren't given here.", "The values leave out spin–orbit coupling.", "The remaining notes are on the crystal's structure and ground state.", "Where empty 5f levels set the gap, that in r²SCAN can be far narrower than a hybrid functional's, and we haven't tested it against measurement.", "With spin–orbit coupling a gap in r²SCAN is usually too narrow, so it needn't be nearer the real one than the gap without."], "values": {"barrier_eV": null}, "structure": {"cell": {"a": 8.398}, "sites": [["Ba", "8c", 0.25, 0.25, 0.25], ["Zn", "4a", 0, 0, 0], ["U", "4b", 0.5, 0.5, 0.5], ["O", "24e", 0.2523, 0, 0]], "relaxed_in": "r²SCAN", "starting_structure": "a calculated one from the Materials Project"}, "ground_state": {"method": "r²SCAN", "program": "dft", "energy_above_hull_meV_per_atom": 5, "magnetic_order": "none"}, "notes_on_the_results": {"notes": ["No barrier is given, since the search in the learned potential found no path through the crystal among the hops of up to 9.4 Å that it screened. It dropped 2 of those, for lying over about 5 eV halfway or for sliding to another resting place. Longer hops weren't tried.", "The search ran in the learned potential PET-OMat, in a supercell of 80 atoms that repeats every 11.9 Å, with the crystal's lattice held. The potential has no notion of charge."]}, "run_times": {"this_property": ["The learned potential PET-OMat, relaxations and nudged elastic bands for a vacancy's hops, then single points of the smaller cell in MACE-MPA-0 (79 atoms, minima and saddles relaxed again with 319 atoms): 2.6 min on 16 vCPUs (AMD EPYC)."]}}